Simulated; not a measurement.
{"formula": "CsUS3", "space_group": "P6_3/mmc", "property": "Bader charges", "method": {"name": "r²SCAN+rVV10, with Bader's analysis of the density", "program": "our DFT code", "known_error": "In our tests on over 100 crystals, our DFT code's and VASP's mean charges of an element differed by 0.01 e in the median, and by about 0.3 e at most, in perchlorates, where our DFT code's match a calculation with all the electrons."}, "notes": ["A Bader charge is not an oxidation state: in a salt it's usually smaller, and in an alloy it also counts how the atoms share the space.", "Our own script averages the atoms' charges, and gives any maximum of the density on a bond between two like atoms of a non-metal or metalloid to those atoms.", "The values leave out spin–orbit coupling.", "The remaining notes are on the crystal's structure and ground state.", "A partly filled 5f shell has several states in r²SCAN, and a calculation can end in one that is up to 0.1 eV per atom above the lowest, with another gap and another ranking of the magnetic orders.", "The ground state's moments on uranium are the spins alone, without the orbital moments that spin–orbit coupling brings. The real moments on uranium, and their order, may be quite different, or they may vanish.", "r²SCAN puts the filled 5f levels of uranium too high and the empty ones too low, so the real gap may be much wider than r²SCAN's.", "With spin–orbit coupling a gap in r²SCAN+rVV10 is usually too narrow, so it needn't be nearer the real one than the gap without.", "r²SCAN+rVV10 can choose the wrong magnetic order, or give one to a crystal that really has none."], "values": {"mean_charges_e": {"Cs": 0.84, "U": 2.13, "S": -0.99}, "mean_basin_volumes_Å3": {"Cs": 39.1, "U": 18.4, "S": 34.0}}, "structure": {"cell": {"a": 7.365, "c": 6.784}, "sites": [["Cs", "2c", "1/3", "2/3", 0.25], ["U", "2a", 0, 0, 0], ["S", "6h", 0.8424, 0.6848, 0.25]], "relaxed_in": "r²SCAN+rVV10", "starting_structure": "a calculated one from the Alexandria database"}, "ground_state": {"method": "r²SCAN+rVV10", "program": "our DFT code", "energy_above_hull_meV_per_atom": 23, "magnetic_order": "antiferromagnetic"}, "run_times": {"this_property": ["Our DFT code, r²SCAN+rVV10 single point with Bader charges (20 atoms, 108 k-points, spin-polarised): 2.5 min on 16 vCPUs (Intel Xeon)."]}}